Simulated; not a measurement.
{"formula": "IrAs2", "space_group": "P2_1/c", "property": "relaxed structure and ground state", "method": {"name": "vdW-DF2", "program": "VASP 6.6.1", "in_general": "The crystal is relaxed with density functional theory in VASP, a plane-wave PAW code, using vdW-DF2, a nonlocal van der Waals functional, with spin. DFT starts from a learned potential's guess (PET-MAD or PET-OMat) where that lies near the starting structure, and from the starting structure too where the guess goes far. A few collinear magnetic orders are tried wherever a moment survives, and the relaxation keeps the starting symmetry unless such an order lowers it. All this is at 0 K, for perfectly ordered crystals, without zero-point energy, spin–orbit coupling or a Hubbard U. VASP gives the energies, forces and stresses, and our own optimiser moves the atoms and the cell, with the stress corrected for the finite cutoff."}, "structure": {"cell": {"a": 6.355, "b": 6.346, "c": 6.444, "beta": 112.49}, "sites": [["Ir", "4e", 0.2285, 0.0011, 0.2116], ["As", "4e", 0.1609, 0.1284, 0.8203], ["As", "4e", 0.3466, 0.6256, 0.1289]], "relaxed_in": "vdW-DF2", "starting_structure": "a measured one from the Crystallography Open Database", "before_relaxation": {"space_group": "P2_1/c", "cell": {"a": 6.055, "b": 6.072, "c": 6.159, "beta": 113.2}, "sites": [["Ir", "4e", 0.218, 0, 0.207], ["As", "4e", 0.162, 0.134, 0.818], ["As", "4e", 0.349, 0.625, 0.13]]}}, "values": {"volume_Å3_per_atom": 20.01, "density_g_per_cm3": 9.46, "formation_energy_eV_per_atom": -0.326, "band_gap_eV": 0.51, "least_direct_gap_eV": 0.55, "magnetic_order": "none"}, "measured": ["Measured at an unlisted temperature: a = 6.055 Å, b = 6.072 Å, c = 6.159 Å and β = 113.20° (Acta Chemica Scandinavica, 1971; COD 9009907). The relaxed volume is 15.4% larger. In the measured cell, the relaxed fractional coordinates put every atom within 0.06 Å of its measured place. One Ir atom's nearest Ir in the measured crystal lies at 2.86 Å, and in the relaxed one those two lie 3.13 Å apart. Either the calculation or the measurement may be at fault, since published coordinates are often much less sure than the cell."], "notes_on_the_results": {"notes": ["Relaxed IrAs₂: space group P2_1/c, 12 atoms in the primitive cell, 20.01 Å³ per atom, 9.46 g/cm³", "Neighbours: Ir has 6 As at 2.52 to 2.63 Å and 1 Ir at 3.13 Å [IrAs₆ octahedron, angles 81 to 104°]. As1 has 3 Ir (1 at 2.52 and 2 at 2.54 Å) and 1 As at 2.57 Å. As2 has 1 As at 2.57 Å and 3 Ir (1 at 2.61, 1 at 2.62 and 1 at 2.63 Å).", "Formation energy: −0.326 eV per atom, from fcc Ir (space group Fm-3m) and grey As (space group R-3m).", "Magnetism: no moments survive from a start with parallel spins.", "Band gap (vdW-DF2): 0.51 eV, indirect, from a point near k = (0.37, 0.49, −0.56) to the zone-boundary point k = (0.5, 0.5, −0.5). At their nearest, the two edges' k-points lie 0.18 Å⁻¹ apart. The least direct gap is 0.55 eV, at a point near k = (0.39, 0.48, −0.53). Here k is in the reciprocal axes of the conventional cell."]}, "run_times": {"this_calculation": ["VASP, vdW-DF2 single point, 3 runs (12 atoms): from 76 s (3×3×3 k-mesh, spin-polarised, light settings) to 2.8 min (128 k-points) on 16 vCPUs, summing to 6.3 min.", "The learned potential PET-OMat, finite-difference Hessian to precondition DFT's relaxation (12 atoms): 12 s on 4 vCPUs (AMD EPYC).", "VASP, vdW-DF2 relaxation (12 atoms, 48 k-points, 5 steps): 5.0 min on 16 vCPUs (Intel Xeon).", "VASP, vdW-DF2 single point with band energies (12 atoms, 96 k-points, bands at 387 k-points): 11 min on 16 vCPUs (AMD EPYC).", "Together these used 6.0 vCPU-hours."]}}